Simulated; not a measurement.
{"formula": "Ag2HgGeTe4", "space_group": "I-4", "property": "electronic permittivity and Born charges", "method": {"name": "HSE06 perturbation theory, with the ions held, on the structure from r²SCAN+rVV10", "program": "dft", "known_error": "In our tests of HSE06 on 19 crystals without moments, the electronic permittivity was typically 2% from the measured one, and at worst 35% too low."}, "notes": ["The structure's stability wasn't tested in HSE06.", "The remaining notes are on the crystal's structure and ground state.", "r²SCAN+rVV10 puts Cu's and Ag's filled d levels too high, so such a compound's gap is typically 0.6 to 1.1 eV too narrow, and can close.", "With spin–orbit coupling a gap in r²SCAN+rVV10 is usually too narrow, so it needn't be nearer the real one than the gap without."], "caution": "Some of these results are doubtful; see the notes after them.", "values": {"electronic_permittivity": null, "refractive_index": null, "principal_refractive_indices": null, "birefringence": null, "reflectance_below_the_gap": null, "electronic_polarisability_Å3_per_formula_unit": null, "electronic_permittivity_tensor": null, "born_charges_e": null}, "structure": {"cell": {"a": 6.38, "c": 12.457}, "sites": [["Ag", "2a", 0, 0, 0], ["Ag", "2c", 0, 0.5, 0.25], ["Hg", "2b", 0, 0, 0.5], ["Ge", "2d", 0, 0.5, 0.75], ["Te", "8g", 0.2333, 0.2568, 0.8696]], "relaxed_in": "r²SCAN+rVV10", "starting_structure": "a calculated one, made by putting other elements into a structure from the Materials Project or the Crystallography Open Database and relaxing it with the learned potential PET-OMat"}, "ground_state": {"method": "r²SCAN+rVV10", "program": "dft", "energy_above_hull_meV_per_atom": 7, "magnetic_order": "none"}, "notes_on_the_results": {"notes": ["The numbers that follow are only as calculated, and are too unsure to count as results. The response to a field didn't converge with the k-points of our usual mesh, and no finer one was run.", "Electronic permittivity ε∞, with the ions held: 9.44 in the plane of a and b and 9.91 along c, with a mean of 9.60. Well below the gap and above the vibrations, the mean gives a refractive index of 3.098, and the birefringence is 0.076, with the higher index for a field along c.", "Born charges in e, as means over directions: Ag1 +1.18, Ag2 +1.22 (principal values +1.00, +1.34 and +1.34), Hg +2.88, Ge +2.37, Te −1.91 (principal values −2.59, −1.68 and −1.47).", "Where the gap without exact exchange is narrow or closed, as it is here, HSE06's electronic permittivity can be far off.", "Spin–orbit coupling closes the gap in r²SCAN+rVV10, so these values, which leave it out, may be far off."]}, "run_times": {"this_property": ["HSE06 single point (8 atoms, 32 k-points): 29 s on 16 vCPUs (AMD EPYC).", "HSE06 DFPT permittivity and Born charges with their ground state (8 atoms, 32 k-points): 9.2 min on 32 vCPUs (AMD EPYC).", "Together these used 5.0 vCPU-hours."]}}